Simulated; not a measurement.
{"material": "Ti3SiC2", "structure_type": "312 MAX phase", "space_group": "P6_3/mmc (194)", "method": "Plane-wave PAW DFT, on a perfect, fully ordered crystal. r²SCAN, PBEsol and RPBE each relaxed it at 0 K within its space group, and searched its primitive cell for a lower electronic or magnetic state. Each keeps its own lattice. The main method is r²SCAN, whose lattice and moments any further method takes, with no such search. Spin–orbit coupling is left out unless it's named. Each film or square line is a flawless single crystal at 295 K, with the bulk's bands, and with walls that are assumed to scatter every electron diffusely. Grain boundaries, liners, surface states and confinement are left out, so the narrowest widths only show that model's limit. It's solved in the relaxation-time approximation, in which each state takes the transport time of the nearest patch of the Fermi surface in the bulk's full Boltzmann solution for scattering by phonons. A mean is over 192 evenly spread orientations, as for long grains in series.", "lab_check": "This model passed its lab check on elemental metals' films. With diffuse faces the main method differed from 16 measured rises in resistivity of thin single-crystal films, of 6 elemental metals and nearly all from one laboratory, by 39% on average (12 too low), where our limit for passing is 50%, and gave about half of the one magnet's. It differed from 12 less certain values by a factor of 1.5 on average. An earlier study of this model missed a stricter limit on more films. Lines are unchecked. No compound has a firm check.", "conventional_cell_by_method": {"r²SCAN": {"a_A": 3.0669, "c_A": 17.6801}, "PBEsol": {"a_A": 3.0419, "c_A": 17.5829}, "RPBE": {"a_A": 3.0913, "c_A": 17.8422}}, "primitive_cell_in_r²SCAN": {"vectors_A": [[3.0669, 0.0, 0.0], [-1.5335, 2.656, 0.0], [0.0, 0.0, 17.6801]], "fractional_sites": [["Ti", 0.6667, 0.3333, 0.3649], ["Ti", 0.3333, 0.6667, 0.8649], ["Ti", 0.3333, 0.6667, 0.6351], ["Ti", 0.6667, 0.3333, 0.1351], ["Ti", 0.0, 0.0, 0.5], ["Ti", 0.0, 0.0, 0.0], ["Si", 0.0, 0.0, 0.75], ["Si", 0.0, 0.0, 0.25], ["C", 0.3333, 0.6667, 0.4275], ["C", 0.6667, 0.3333, 0.9275], ["C", 0.3333, 0.6667, 0.0725], ["C", 0.6667, 0.3333, 0.5725]]}, "largest_difference_from_a_fuller_solution_on_the_Cartesian_axes_at_5_to_20_nm_percent": {"r²SCAN": 1.3, "PBEsol": 1.2, "RPBE": 1.2}, "widths_nm": [2, 3, 4, 5, 7, 10, 15, 20, 30, 50], "mean_resistivity_uohm_cm": {"r²SCAN": {"bulk": 19.4, "film": [55.0, 44.2, 38.4, 34.8, 30.5, 27.2, 24.5, 23.1, 21.8, 20.8], "line": [96.6, 71.2, 58.4, 50.6, 41.5, 34.7, 29.4, 26.7, 24.1, 22.1]}, "PBEsol": {"bulk": 15.7, "film": [51.0, 40.4, 34.7, 31.2, 26.9, 23.6, 20.9, 19.5, 18.2, 17.1], "line": [93.8, 68.2, 55.2, 47.3, 38.2, 31.3, 25.9, 23.2, 20.6, 18.5]}, "RPBE": {"bulk": 19.2, "film": [56.1, 44.9, 38.9, 35.2, 30.7, 27.2, 24.5, 23.1, 21.7, 20.7], "line": [99.1, 72.8, 59.5, 51.4, 42.1, 35.0, 29.5, 26.8, 24.1, 22.1]}}, "least_and_most_of_the_orientations_tried_in_r²SCAN_uohm_cm": {"film": {"5 nm": [26.3, 41.6], "10 nm": [21.8, 31.4], "20 nm": [19.5, 26.5]}, "line": {"5 nm": [42.0, 56.6], "10 nm": [29.7, 38.2], "20 nm": [23.4, 29.6]}}, "by_top_face_in_r²SCAN_uohm_cm": {"(0001), with the current along [11-20]": {"film": {"5 nm": 26.3, "10 nm": 21.8, "20 nm": 19.5}, "line": {"5 nm": 44.3, "10 nm": 30.5, "20 nm": 23.6}}, "(0001), with the current at right angles to [11-20]": {"film": {"5 nm": 26.3, "10 nm": 21.8, "20 nm": 19.5}, "line": {"5 nm": 42.0, "10 nm": 29.7, "20 nm": 23.4}}, "(10-10), with the current along [-12-10]": {"film": {"5 nm": 33.4, "10 nm": 25.8, "20 nm": 21.4}, "line": {"5 nm": 44.3, "10 nm": 30.5, "20 nm": 23.6}}, "(10-10), with the current at right angles to [-12-10]": {"film": {"5 nm": 33.4, "10 nm": 28.9, "20 nm": 26.3}, "line": {"5 nm": 42.6, "10 nm": 33.9, "20 nm": 28.9}}, "(11-20), with the current along [1-100]": {"film": {"5 nm": 32.6, "10 nm": 25.3, "20 nm": 21.2}, "line": {"5 nm": 42.0, "10 nm": 29.7, "20 nm": 23.4}}, "(11-20), with the current at right angles to [1-100]": {"film": {"5 nm": 34.4, "10 nm": 29.3, "20 nm": 26.4}, "line": {"5 nm": 42.6, "10 nm": 33.9, "20 nm": 28.9}}, "(10-11), with the current along [-12-10]": {"film": {"5 nm": 33.7, "10 nm": 25.8, "20 nm": 21.4}, "line": {"5 nm": 44.4, "10 nm": 30.6, "20 nm": 23.6}}, "(10-11), with the current at right angles to [-12-10]": {"film": {"5 nm": 35.1, "10 nm": 29.5, "20 nm": 26.5}, "line": {"5 nm": 44.4, "10 nm": 34.5, "20 nm": 29.1}}}, "mean_resistivity_of_a_10_nm_line": {"range_across_methods_as_percent_of_their_mean": 11.0, "over_copper's_in_the_same_functional": {"r²SCAN": 4.27, "PBEsol": 3.9, "RPBE": 4.04}}, "mean_resistivity_of_a_5_nm_line": {"range_across_methods_as_percent_of_their_mean": 8.3, "over_copper's_in_the_same_functional": {"r²SCAN": 3.48, "PBEsol": 3.3, "RPBE": 3.33}}, "run_times": ["r²SCAN relaxation of the crystal, with a search for lower electronic states, in the DFT code (12 atoms): 61 s on 32 vCPUs (AMD EPYC).", "PBEsol relaxation of the crystal, with a search for lower electronic states, in the DFT code (12 atoms): 42 s on 32 vCPUs (AMD EPYC).", "RPBE relaxation of the crystal, with a search for lower electronic states, in the DFT code (12 atoms): 42 s on 32 vCPUs (AMD EPYC).", "r²SCAN phonons and phonon-limited resistivity, in the DFT code (12 atoms): 1,041 s on 32 vCPUs (AMD EPYC).", "PBEsol phonons and phonon-limited resistivity, in the DFT code (12 atoms): 892 s on 32 vCPUs (AMD EPYC).", "RPBE phonons and phonon-limited resistivity, in the DFT code (12 atoms): 1,012 s on 32 vCPUs (AMD EPYC)."]}